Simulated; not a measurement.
{"formula": "HgInSeBr", "space_group": "P3m1", "property": "band gap", "method": {"name": "HSE06, without phonons or spin–orbit coupling, but for the values that name the coupling", "program": "dft", "known_error": "In our tests on 150 semiconductors to which it gave 1 to 4 eV, HSE06 missed the measured gap by 0.3 eV on average, and was up to about 1 eV too narrow in ionic ones."}, "notes": ["The change that spin–orbit coupling makes to the gap is from HSE06 made self-consistent with it.", "In our tests on 16 gaps under 4 eV, HSE06 with the coupling was 0.2 eV narrower than measured on average, and it can be 1 eV narrower in an ionic crystal.", "Coordinates of k are in the reciprocal axes of the conventional cell."], "structure": {"cell": {"a": 4.011, "c": 8.602}, "sites": [["Hg", "1a", 0, 0, 0], ["In", "1a", 0, 0, 0.3082], ["Se", "1b", "1/3", "2/3", 0.4532], ["Br", "1c", "2/3", "1/3", 0.8078]], "relaxed_in": "r²SCAN+rVV10", "starting_structure": "a calculated one from the Alexandria database"}, "values": {"band_gap_eV": 1.77, "gap_type": "direct", "valence_top_at": "A", "conduction_bottom_at": "A", "least_direct_gap_eV": 1.77, "band_gap_with_spin_orbit_eV": 1.71, "gap_type_with_spin_orbit": "indirect, but nearly direct", "least_direct_gap_with_spin_orbit_eV": 1.74}, "ground_state": {"method": "r²SCAN+rVV10", "program": "dft", "energy_above_hull_meV_per_atom": 61, "band_gap_eV": 1.35, "band_gap_with_spin_orbit_eV": 1.3, "magnetic_order": "none"}, "notes_on_the_results": {"notes": ["The valence bands are as high at a point near k = (0.05, 0.02, 0.5), to within 0.01 eV."]}, "run_times": {"this_property": ["HSE06 single point with band energies, 2 runs (4 atoms): 11 s (36 k-points, bands at 2 k-points) and 13 s (196 k-points, bands at 1 k-point) on 16 vCPUs (Intel Xeon).", "HSE06+SOC single point with band energies (4 atoms, 36 k-points, bands at 2 k-points): 66 s on 16 vCPUs (Intel Xeon).", "Together these used 24 vCPU-minutes."]}}